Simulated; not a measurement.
{"title": "HF breaking the Ge–Ge back bond of (*Ge)(*GeH)₂GeH, with H₂O as the proton's relay, on Ge(110), with one H on each top Ge atom", "sort": "cleavage of a back bond", "process": "chemical etching, by neutral molecules or atoms in a vacuum, with no ions, light or solvent", "equation": "(*Ge)(*GeH)₂GeH + HF(g) + H₂O(g) → (*GeH)₂GeHF + *GeH + H₂O(g)", "notation": "A star marks an atom that is bound to the rest of the solid, a dot a dangling bond, and (g) one molecule or atom in the gas.", "surface": "Ge(110), with one H on each top Ge atom.", "molecules": ["HF, hydrogen fluoride", "H₂O, water"], "series": [{"series": "A molecule breaks one of a surface atom's bonds (the proton's relay: H₂O; the surface: Ge(110), with one H on each top Ge atom; the site: 1; the bond: to *Ge (a back bond); the atom's end groups: H; the atom's bonds to the solid: 3)", "what_changes": "the etchant", "here": "HF"}, {"series": "A molecule breaks one of a surface atom's bonds (the etchant: HF; the surface: Ge(110), with one H on each top Ge atom; the site: 1; the bond: to *Ge (a back bond); the atom's end groups: H; the atom's bonds to the solid: 3)", "what_changes": "the proton's relay", "here": "H₂O"}, {"series": "A molecule breaks one of a surface atom's bonds (the etchant: HF; the proton's relay: H₂O; the surface: Ge(110), with one H on each top Ge atom; the site: 1; the atom's end groups: H; the atom's bonds to the solid: 3; the kind of bond: one to the solid)", "what_changes": "the bond", "here": "to *Ge (a back bond)"}, {"series": "A molecule breaks one of a surface atom's bonds (the etchant: HF; the proton's relay: H₂O; the surface: Ge(110), with one H on each top Ge atom; the site: 1; the bond: to *Ge (a back bond); the atom's bonds to the solid: 3)", "what_changes": "the atom's end groups", "here": "H"}, {"series": "A molecule breaks one of a surface atom's bonds (the etchant: HF; the proton's relay: H₂O; the atom's end groups: H; the atom's bonds to the solid: 3; the kind of bond: one to the solid)", "what_changes": "the surface and its site, and where an atom has unlike bonds the one that breaks", "here": "Ge(110), with one H on each top Ge atom; site 1; (*Ge)(*GeH)₂GeH; bond to *Ge (a back bond)"}], "method": {"slab": "The slab was cut from the bulk crystal, with 5 atomic layers and an H-capped back. The lowest layer and its H are held. For this record DFT relaxed all but the 24 held atoms of the slab's 84 (Ge₆₀H₂₄), in a periodic cell of 12.00 by 11.31 Å at 90° (1.36 nm²) that is 27.5 Å high. The cell's sides and the held atoms' places were set beforehand, with our DFT code, another plane-wave PAW code.", "dft": "Plane-wave PAW DFT in VASP 6.6.1, with a cutoff of 500 eV, a 2×2 mesh of k-points shifted from Γ by 0.5 and 0.5 of a step, Gaussian smearing of 0.01 eV and a dipole correction. Each gas is one molecule in a box, at the same cutoff. The PAW datasets are VASP's F_GW_new, Ge_GW, Ge_d, H_GW and O_GW_new, whose projectors are applied in real space on slabs. Of an element's two, the one with the d shell as valence is for its atoms in the bonds that the search named, those that leave, those bound to N, O or F before the step, and a gas's. Structures were converged on r²SCAN+rVV10's own forces, to 0.045 eV/Å unless a doubt says otherwise, by our optimiser, in which a learned potential only chooses the next point. Each energy is then a single point from a fresh start, with its total moment held at a whole number. Where a closed shell on a slab had orbitals that polarise easily, or a narrow gap, a start with opposed moments was tried too, and a triplet if that won, if the gap was narrow or, in r²SCAN+rVV10, if one atom had filled and empty levels close together. A molecule with a small gap was tried at other total moments. Other methods began from r²SCAN+rVV10's moments, and on a slab kept an open shell's total. The lowest state is given, and that search can miss a lower one. The values in HSE06-D3(BJ), rev-vdW-DF2 and RPBE are such single points on r²SCAN+rVV10's structures, and not those methods' own minima or saddles. RPBE has no dispersion term, so can put a state that dispersion binds, as it does a large adsorbed molecule, far too high. Short launches in RPBE start each run, seed its spins, and print the charges of r²SCAN+rVV10's orbitals, which they then hold still. Their energies and forces, of which VASP can warn, aren't used. HSE06's exact exchange is on VASP's coarser grid (PRECFOCK = Fast), which by an estimate puts about 1% of such cases off by 0.02 to 0.05 eV, or over 10% of a small value.", "search": "Paths were searched with the potential PET-MAD (PET-MAD-S 1.6, learned from r²SCAN without spin), with D3(BJ) added. From 1 choice of reacting atoms it relaxed 156 poses with the bonds half made, tried to climb from 7 of them to saddles, and drove the bonds from 16 other starts, and found 21 paths, repeats included. 5 of the lowest paths were then tried in DFT. The record gives one that runs downhill from the gas if there is one, and otherwise the lowest, preferring those without side reactions. Each saddle has a negative curvature in DFT, and was followed down on both sides. A lower path, or another reaction altogether, may exist. Any barrier between the gas and the path's start wasn't searched for in DFT. Beside those counts, a second search from 25 new starts, with another learned potential, offered DFT two further paths. The lowest product was also sought by a second search, from new starts.", "clusters": "A value “on a cluster” is the slab's in HSE06-D3(BJ), plus the named method's less HSE06-D3(BJ)'s on H19FGe7O, which is cut from each structure around the reacting atoms, with H on its 13 cut bonds. A gas is its own cluster. Those runs are PySCF's, all-electron and scalar-relativistic (X2C), with density fitting and no counterpoise correction. The functionals are in x2c-TZVPPall with added diffuse functions, and the VV10 and rVV10 terms are evaluated on densities that were converged without them. Whatever the cluster leaves out, such as most of a molecule's binding by dispersion, stays the hybrid's. As a test of the cut, the change from r²SCAN+rVV10 to HSE06-D3(BJ) in the barrier differs by 0.03 eV between cluster and slab, or 2% of that value. In six steps of deposition, ωB97M-V's values on a cluster lay a mean 0.07 eV (6%) from its values on the whole slab in our DFT code, mostly binding more, and 0.19 eV (25%) for one adsorption.", "zero_point_terms": "They are harmonic, from the vibrations of 15 atoms at and around the reacting bonds, with all the others held. DFT's are from central differences of 0.03 Å, which soften the turning of an X–H, so that a free H₂'s or HF's reads up to about 200i cm⁻¹. "}, "known_errors": ["Where 17 saddles from the same search were set against experiments, mostly for small molecules on silicon and metals, r²SCAN+rVV10's energy from the gas was off by 0.38 eV on average (70% of their mean size), and too low in 16. Against seven measured activation energies of eliminations from silanes, halodisilanes and germanes in the gas, r²SCAN+rVV10 with zero-point terms was off by 0.18 eV on average (8%), and missed our mark on the changes between like reactions (0.28 eV off, or about 100% of their mean size). On those molecules ωB97M-V (7%) and CCSD(T) (5%) met our marks. The highest step of one atom's removal didn't predict the measured activation energies of eight whole etches of Si and SiO₂, and missed our mark. Three of those, all by halogens or their atoms, had a stage for which no path to a stable product was found, and the other five were off by 0.8 eV on average (about 80%). These checks, and any counts of repeated searches, are from calculations in our DFT code, another code. The quickest 26 of 28 steps that were searched afresh in both codes had the same sort of outcome, though in one a search found only a part of the path. Their r²SCAN+rVV10 barriers and other energies differed by a mean 0.018 eV (under 2%), and by at most 0.05 eV but for two reaction energies (0.13 and 0.28 eV), whose searches probably found different products. The other 2 weren't compared.", "In a random 44 steps with a whole barrier, a harder search from another seed moved that by a mean 0.04 eV (3%), and lowered no highest saddle by over 0.05 eV, but in two it found only a barrier 0.3 or 0.5 eV (5 or 48%) higher. Of eight with a partial or stray path, it lowered one by 1.05 eV (75% of those barriers' mean). Of 11 with no barrier, it gave a saddle in one. ", "Energies are electronic ones, extrapolated to no smearing, with no zero-point, thermal or entropy terms and no spin–orbit coupling. They hold for this slab and coverage, and the slab's size wasn't varied for this case."], "reacting_bonds": {"mechanism_searched": "The reacting Ge atom gains F, and the Ge atom from which it parts gains H. The proton goes by way of H₂O, which takes it and gives up one of its own.", "site_and_mechanism": "by a relay", "bonds_to_form": ["Ge49–F85", "O87–H86", "Ge45–H88"], "bonds_to_break": ["F85–H86", "O87–H88", "Ge49–Ge45"]}, "outcome": "Two saddles were found on the path.", "values": [{"quantity": "barrier", "definition": "The energy of saddle 1 less that of the path's start. It's the path's largest rise from a minimum to a later saddle. Each method takes its own largest such value, among the sound states that it calculated, so in HSE06-D3(BJ), rev-vdW-DF2, RPBE and ωB97M-V on a cluster it's from the path's start to saddle 2.", "eV": {"r²SCAN+rVV10": 1.69, "HSE06-D3(BJ)": 1.83, "rev-vdW-DF2": 1.49, "RPBE": 1.85, "ωB97M-V on a cluster": 1.86}, "agreement": "The slab's 3 methods with dispersion span 0.34 eV, or 20% of r²SCAN+rVV10's value.", "zero_point_term_to_add_eV": {"r²SCAN+rVV10": 0.0}}, {"quantity": "saddle's energy from the gas", "definition": "The energy of saddle 1 less that of the reactants apart. It's negative where the saddle lies below the gas's level. Each method takes its own largest such value, among the sound states that it calculated, so in HSE06-D3(BJ), rev-vdW-DF2, RPBE and ωB97M-V on a cluster it's from the reactants apart to saddle 2.", "eV": {"r²SCAN+rVV10": 0.98, "HSE06-D3(BJ)": 1.18, "rev-vdW-DF2": 0.83, "RPBE": 1.59, "ωB97M-V on a cluster": 1.24}, "agreement": "The slab's 3 methods with dispersion agree on the sign, and span 0.35 eV, or 36% of r²SCAN+rVV10's value. RPBE, without dispersion, has the same sign as r²SCAN+rVV10.", "zero_point_term_to_add_eV": {"r²SCAN+rVV10": 0.13}}, {"quantity": "reverse barrier", "definition": "The energy of saddle 1 less that of the path's end. It's the largest such rise on the way back from the path's end. Each method takes its own largest such value, among the sound states that it calculated, so in HSE06-D3(BJ), rev-vdW-DF2, RPBE and ωB97M-V on a cluster it's from the path's end to saddle 2.", "eV": {"r²SCAN+rVV10": 0.88, "HSE06-D3(BJ)": 0.86, "rev-vdW-DF2": 0.71, "RPBE": 0.83, "ωB97M-V on a cluster": 1.06}, "agreement": "The slab's 3 methods with dispersion span 0.17 eV, or 19% of r²SCAN+rVV10's value.", "zero_point_term_to_add_eV": {"r²SCAN+rVV10": 0.05}}, {"quantity": "largest rise", "definition": "Each method's own largest rise from one state to a later one, between the reactants and the products, among the states that it calculated. In r²SCAN+rVV10 it's from the path's start to saddle 1.", "eV": {"r²SCAN+rVV10": 1.69, "HSE06-D3(BJ)": 1.83, "rev-vdW-DF2": 1.49, "RPBE": 1.85, "ωB97M-V on a cluster": 1.86}, "agreement": "The slab's 3 methods with dispersion span 0.34 eV, or 20% of r²SCAN+rVV10's value.", "zero_point_term_to_add_eV": {"r²SCAN+rVV10": 0.0}}, {"quantity": "adsorption energy", "definition": "The energy of the path's start less that of the reactants apart. It's negative where the gas binds, before it reacts. Only places near the reacting sites were searched.", "eV": {"r²SCAN+rVV10": -0.71, "HSE06-D3(BJ)": -0.65, "rev-vdW-DF2": -0.66, "RPBE": -0.27, "ωB97M-V on a cluster": -0.62}, "agreement": "The slab's 3 methods with dispersion agree on the sign, and span 0.06 eV, or 8% of r²SCAN+rVV10's value. RPBE, without dispersion, has the same sign as r²SCAN+rVV10.", "zero_point_term_to_add_eV": {"r²SCAN+rVV10": 0.13}}, {"quantity": "reaction energy"}, {"quantity": "reaction energy before anything leaves"}, {"quantity": "desorption energy of what leaves", "definition": "The energy of the products apart less that of the path's end. It includes the surface's relaxation afterwards, and no barrier to it was searched for.", "eV": {"r²SCAN+rVV10": 0.1, "HSE06-D3(BJ)": 0.06, "rev-vdW-DF2": 0.06, "RPBE": -0.41, "ωB97M-V on a cluster": 0.07}, "agreement": "The slab's 3 methods with dispersion agree on the sign, and span 0.04 eV. RPBE, without dispersion, has the opposite sign to r²SCAN+rVV10.", "zero_point_term_to_add_eV": {"r²SCAN+rVV10": -0.07}}], "rate_constants": {"about": "log₁₀ of rates in s⁻¹ over one saddle at one site, by harmonic transition-state theory. Each takes its method's energies, and r²SCAN+rVV10's quantum vibrations of the atoms that the zero-point terms cover, with those under 50 cm⁻¹ raised to that. The spread is that of the methods with dispersion. It isn't the whole error, since tunnelling, other paths, anharmonic motion and the other atoms' entropy are left out. None is given where a barrier is too low for the theory, or from a molecule that the method binds by under 3kT. They haven't been checked against measurements, and aren't rates of growth or etching.", "tables": [{"of": "From the path's start over saddle 1. The molecule can desorb instead, so this doesn't rank gases by how readily they react. In HSE06-D3(BJ), rev-vdW-DF2 and RPBE another of the path's rises is larger, so there the step can be slower than this.", "rates": [{"celsius": 25, "log10_per_second": {"r²SCAN+rVV10": -17.7, "HSE06-D3(BJ)": -19.6, "rev-vdW-DF2": -13.9, "RPBE": -19.0, "ωB97M-V on a cluster": -20.2}, "spread_in_decades": 6.3}, {"celsius": 250, "log10_per_second": {"r²SCAN+rVV10": -5.9, "HSE06-D3(BJ)": -6.9, "rev-vdW-DF2": -3.7, "RPBE": -6.6, "ωB97M-V on a cluster": -7.3}, "spread_in_decades": 3.6}, {"celsius": 600, "log10_per_second": {"r²SCAN+rVV10": 0.3, "HSE06-D3(BJ)": -0.4, "rev-vdW-DF2": 1.6, "RPBE": null, "ωB97M-V on a cluster": -0.6}, "spread_in_decades": 2.2}]}]}, "notes": ["Where two minima follow each other on the path, the saddle between them wasn't located. They can differ in conformation or in bonding.", "A separate search over sites and conformers found no product of this equation alone that lies more than 0.05 eV below this path's."], "states": {"about": "All of these are r²SCAN+rVV10's, unless a key names another method. An atom's number is its place in the cell, and a bonded neighbour is any atom within about 1.3 times the sum of the covalent radii, which at a saddle can be a mere contact. Energies count from the surface before the step, with any arriving gas far away. An imaginary wavenumber is from DFT's curvature along a direction that the optimiser's model gave, so its size is roughly a lower limit. Stiff vibrations are the harmonic ones above 1300 cm⁻¹, of the atoms around the reacting bonds alone. A slab's gap and edges are those of the whole thin slab at its k-points, surface states and underside included, so they aren't the material's own. Those points omit Γ, so they can overstate even the slab's gap, and serve only to compare states. Where a molecule has no bound empty level, its LUMO is a state of its box. The dipole is the whole cell's, and is positive where its positive end is on top. Bader's charges are left out where their basins were doubtful, and on a slab with covalent bonds between like atoms, where their signs can mislead. Hirshfeld's are on another scale, and are usually several times smaller. ", "in_order": [{"state": "the surface before the step", "is": "a minimum", "lengths_Å": {"Ge49–Ge45": 2.44}, "stiff_vibrations_per_cm": [2041, 2062, 2066], "bonded_neighbours_Å": {"Ge45": "Ge49 2.44, Ge28 2.45, Ge37 2.45, Ge39 2.45", "Ge49": "H73 1.54, Ge55 2.43, Ge57 2.43, Ge45 2.44"}, "hirshfeld_charges_e": {"Ge45": 0.0, "Ge49": 0.06}, "gap_eV": {"r²SCAN+rVV10": 2.13, "HSE06-D3(BJ)": 2.47}, "band_edges_from_the_vacuum_eV": {"r²SCAN+rVV10": {"highest_filled": -4.97, "lowest_empty": -2.84}, "HSE06-D3(BJ)": {"highest_filled": -5.15, "lowest_empty": -2.68}}, "dipole_e_Å": -0.01}, {"state": "the first arriving gas", "is": "a molecule of HF", "lengths_Å": {"F85–H86": 0.92}, "stiff_vibrations_per_cm": [4055], "bonded_neighbours_Å": {"F85": "H86 0.92", "H86": "F85 0.92"}, "hirshfeld_charges_e": {"F85": -0.22, "H86": 0.22}, "homo_lumo_gap_eV": {"r²SCAN+rVV10": 9.72, "HSE06-D3(BJ)": 10.73}}, {"state": "the second arriving gas", "is": "a molecule of H₂O", "lengths_Å": {"O87–H88": 0.96}, "stiff_vibrations_per_cm": [1629, 3778, 3882], "bonded_neighbours_Å": {"O87": "H88 0.96, H89 0.96", "H88": "O87 0.96"}, "hirshfeld_charges_e": {"O87": -0.31, "H88": 0.15}, "homo_lumo_gap_eV": {"r²SCAN+rVV10": 7.19, "HSE06-D3(BJ)": 7.95}}, {"state": "the path's start", "is": "a minimum", "energy_eV": -0.71, "lengths_Å": {"Ge49–F85": 5.44, "O87–H86": 1.63, "Ge45–H88": 7.5, "F85–H86": 0.95, "O87–H88": 0.97, "Ge49–Ge45": 2.44}, "stiff_vibrations_per_cm": [1625, 2014, 2049, 2065, 3357, 3726, 3810], "bonded_neighbours_Å": {"Ge45": "Ge49 2.44, Ge28 2.45, Ge37 2.45, Ge39 2.45", "Ge49": "H73 1.54, Ge57 2.43, Ge55 2.43, Ge45 2.44", "F85": "H86 0.95", "H86": "F85 0.95", "O87": "H89 0.96, H88 0.97", "H88": "O87 0.97"}, "hirshfeld_charges_e": {"Ge45": 0.0, "Ge49": 0.06, "F85": -0.24, "H86": 0.12, "O87": -0.21, "H88": 0.16}, "gap_eV": {"r²SCAN+rVV10": 2.13, "HSE06-D3(BJ)": 2.47}, "dipole_e_Å": -0.22}, {"state": "saddle 1", "is": "a saddle", "energy_eV": 0.98, "lengths_Å": {"Ge49–F85": 1.92, "O87–H86": 1.09, "Ge45–H88": 4.6, "F85–H86": 1.28, "O87–H88": 1.0, "Ge49–Ge45": 3.14}, "angles_deg": {"H86–F85–Ge49": 153, "Ge45–Ge49–F85": 67, "F85–H86–O87": 165, "H88–O87–H86": 101, "O87–H88–Ge45": 89, "Ge49–Ge45–H88": 69}, "bonded_neighbours_Å": {"Ge45": "Ge28 2.48, Ge37 2.49, Ge39 2.49", "Ge49": "H73 1.56, F85 1.92, Ge55 2.43, Ge57 2.43", "F85": "Ge49 1.92", "H86": "O87 1.09", "O87": "H88 1.00, H89 1.00, H86 1.09", "H88": "O87 1.00"}, "hirshfeld_charges_e": {"Ge45": -0.05, "Ge49": 0.2, "F85": -0.18, "H86": 0.14, "O87": -0.1, "H88": 0.15}, "gap_eV": {"r²SCAN+rVV10": 1.94, "HSE06-D3(BJ)": 2.3}, "dipole_e_Å": 0.34}, {"state": "intermediate 1", "is": "a minimum", "energy_eV": 0.89, "lengths_Å": {"Ge49–F85": 1.86, "O87–H86": 1.05, "Ge45–H88": 3.91, "F85–H86": 1.34, "O87–H88": 1.01, "Ge49–Ge45": 3.69}}, {"state": "intermediate 2", "is": "a minimum", "energy_eV": 0.91, "lengths_Å": {"Ge49–F85": 1.86, "O87–H86": 1.03, "Ge45–H88": 2.02, "F85–H86": 1.38, "O87–H88": 1.07, "Ge49–Ge45": 4.12}}, {"state": "saddle 2", "is": "a saddle", "energy_eV": 0.92, "lengths_Å": {"Ge49–F85": 1.84, "O87–H86": 1.01, "Ge45–H88": 1.85, "F85–H86": 1.46, "O87–H88": 1.2, "Ge49–Ge45": 4.22}, "angles_deg": {"H86–F85–Ge49": 109, "Ge45–Ge49–F85": 89, "F85–H86–O87": 167, "H88–O87–H86": 108, "O87–H88–Ge45": 158, "Ge49–Ge45–H88": 44}, "imaginary_wavenumber_per_cm": 603, "stiff_vibrations_per_cm": [1412, 1603, 2036, 2037, 2070, 2899, 3361], "bonded_neighbours_Å": {"Ge45": "H88 1.85, Ge28 2.46, Ge37 2.46, Ge39 2.46", "Ge49": "H73 1.54, F85 1.84, Ge55 2.46, Ge57 2.46", "F85": "Ge49 1.84", "H86": "O87 1.01", "O87": "H89 0.98, H86 1.01, H88 1.20", "H88": "O87 1.20, Ge45 1.85"}, "hirshfeld_charges_e": {"Ge45": -0.06, "Ge49": 0.24, "F85": -0.2, "H86": 0.12, "O87": -0.13, "H88": 0.05}, "gap_eV": {"r²SCAN+rVV10": 1.88, "HSE06-D3(BJ)": 2.25}, "dipole_e_Å": 0.06}, {"state": "the path's end", "is": "a minimum", "energy_eV": 0.1, "lengths_Å": {"Ge49–F85": 1.79, "O87–H86": 0.97, "Ge45–H88": 1.54, "F85–H86": 1.71, "O87–H88": 2.71, "Ge49–Ge45": 4.41}, "stiff_vibrations_per_cm": [1642, 2033, 2042, 2045, 2062, 3598, 3761], "bonded_neighbours_Å": {"Ge45": "H88 1.54, Ge37 2.44, Ge28 2.44, Ge39 2.44", "Ge49": "H73 1.54, F85 1.79, Ge55 2.45, Ge57 2.46", "F85": "Ge49 1.79", "H86": "O87 0.97", "O87": "H89 0.96, H86 0.97", "H88": "Ge45 1.54"}, "hirshfeld_charges_e": {"Ge45": 0.06, "Ge49": 0.26, "F85": -0.21, "H86": 0.1, "O87": -0.27, "H88": -0.07}, "gap_eV": {"r²SCAN+rVV10": 2.04, "HSE06-D3(BJ)": 2.4}, "dipole_e_Å": -0.13}, {"state": "the surface after the step", "is": "a minimum", "lengths_Å": {"Ge49–F85": 1.77, "Ge45–H88": 1.54, "Ge49–Ge45": 4.05}, "stiff_vibrations_per_cm": [2043, 2048, 2054, 2091], "bonded_neighbours_Å": {"Ge45": "H88 1.54, Ge28 2.43, Ge39 2.44, Ge37 2.44", "Ge49": "H73 1.54, F85 1.77, Ge55 2.46, Ge57 2.46", "F85": "Ge49 1.77", "H88": "Ge45 1.54"}, "hirshfeld_charges_e": {"Ge45": 0.05, "Ge49": 0.26, "F85": -0.24, "H88": -0.07}, "gap_eV": {"r²SCAN+rVV10": 2.13, "HSE06-D3(BJ)": 2.48}, "band_edges_from_the_vacuum_eV": {"r²SCAN+rVV10": {"highest_filled": -5.14, "lowest_empty": -3.01}, "HSE06-D3(BJ)": {"highest_filled": -5.3, "lowest_empty": -2.82}}, "dipole_e_Å": -0.11}, {"state": "the leaving gas", "is": "a molecule of H₂O", "lengths_Å": {"O87–H86": 0.96}, "stiff_vibrations_per_cm": [1635, 3779, 3883], "bonded_neighbours_Å": {"H86": "O87 0.96", "O87": "H86 0.96, H89 0.96"}, "hirshfeld_charges_e": {"H86": 0.15, "O87": -0.31}, "homo_lumo_gap_eV": {"r²SCAN+rVV10": 7.2, "HSE06-D3(BJ)": 7.95}}]}, "structures": {"about": "Positions in Å of the reacting groups and the atoms that hold them, with the vacuum along +z. The minima and saddles are r²SCAN+rVV10's. The slab is periodic in its plane, so two bonded atoms may be printed a cell apart.", "the path's start": "Ge28 5.99 1.41 11.24; Ge37 4.00 -1.42 13.24; Ge39 7.99 -1.43 13.24; Ge45 5.99 0.00 13.24; Ge49 5.99 1.42 15.22; Ge55 3.99 2.81 15.21; Ge57 7.99 2.81 15.20; H73 6.00 0.53 16.47; F85 6.05 -3.10 18.24; H86 6.73 -3.75 18.37; O87 7.88 -4.91 18.47; H88 7.66 -5.65 17.89; H89 8.75 -4.62 18.17", "saddle 1": "Ge28 6.00 1.34 11.30; Ge37 4.12 -1.32 13.24; Ge39 7.88 -1.32 13.23; Ge45 6.00 0.28 13.54; Ge49 5.99 2.14 16.07; Ge55 3.85 2.98 15.28; Ge57 8.14 2.96 15.28; H73 6.00 2.44 17.60; F85 5.92 0.28 16.52; H86 5.98 -0.70 17.35; O87 6.02 -1.68 17.80; H88 5.23 -2.12 17.38; H89 6.82 -2.08 17.36", "saddle 2": "Ge28 6.00 1.38 11.30; Ge37 4.07 -1.41 13.20; Ge39 7.93 -1.40 13.17; Ge45 6.00 0.11 13.41; Ge49 6.00 3.03 16.46; Ge55 3.81 3.09 15.34; Ge57 8.19 3.10 15.34; H73 6.00 4.19 17.47; F85 6.02 1.68 17.70; H86 6.11 0.40 17.02; O87 6.10 -0.37 16.37; H88 6.07 0.09 15.26; H89 6.93 -0.90 16.45", "the path's end": "Ge28 6.00 1.38 11.22; Ge37 4.00 -1.43 13.27; Ge39 8.00 -1.43 13.26; Ge45 6.00 -0.03 13.21; Ge49 5.97 2.93 16.49; Ge55 3.81 3.10 15.34; Ge57 8.16 3.07 15.36; H73 5.99 4.07 17.53; F85 5.89 1.53 17.60; H86 5.81 -0.02 16.87; O87 6.05 -0.85 16.43; H88 6.00 0.95 14.41; H89 6.88 -1.09 16.87"}, "run_times": ["search for the step's paths with the learned potential PET-MAD and D3(BJ) (89 atoms): 3,287 s on 16 vCPUs (AMD EPYC).", "starts for a second search with the learned potential PET-MAD and D3(BJ) (89 atoms): 198 s on 8 vCPUs (AMD EPYC).", "searches for saddles and their ends with a learned potential, and not DFT (89 atoms): 158 s on one shared H100.", "single points on a second search's paths with the learned potential PET-MAD and D3(BJ) (89 atoms): 73 s on 4 vCPUs (AMD EPYC).", "search for the lowest product with the learned potential PET-MAD and D3(BJ), 2 runs (86 to 89 atoms): 142 to 207 s each on 16 vCPUs (AMD EPYC, Intel Xeon).", "first guesses at the step's saddles with the learned potential PET-MAD and D3(BJ) (86 atoms): 200 s on 16 vCPUs (AMD EPYC).", "relaxations with a learned potential, and not DFT (86 atoms): 15 s on one shared H100.", "checks of the proposed structures with the learned potential PET-MAD and D3(BJ) (86 atoms): 16 s on 8 vCPUs (AMD EPYC).", "single points of a molecule or a capped cluster in HSE06-D3(BJ), ωB97M-V, r²SCAN+rVV10, in a triple-zeta basis, in PySCF, 6 runs (23 to 28 atoms): 182 to 336 s each on 16 vCPUs (AMD EPYC, Intel Xeon).", "single points of a molecule or a capped cluster in HSE06-D3(BJ), ωB97M-V, r²SCAN+rVV10, in a triple-zeta basis, in PySCF, 3 runs (2 to 3 atoms): 10 to 12 s each on 8 vCPUs (AMD EPYC)."]}